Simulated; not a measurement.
{"material": "amorphous Zr₆₇Cu₂₈Al₅", "nominal_atomic_percent": {"Al": 5.0, "Cu": 28.0, "Zr": 67.0}, "how_its_cells_were_made": "The learned potential PET-MAD-S 1.6 cooled 6 melts of about 100 atoms (starting temperature 2000 to 2400 K) at 23 to 27 K/ps, with its pressure corrected to DFT's, to 45% of their starting temperature, and then to 300 K in a few ps. VASP, in r²SCAN at one k-point, without spin, then relaxed each glass's atoms and volume at 0 K. So fast a quench leaves more disorder than a real glass has, and the composition may really crystallise or unmix.", "cell": "Number 6 of 6. One cell's values scatter about the glass's.", "atoms_in_the_cell": {"Al": 5, "Cu": 29, "Zr": 69}, "structure": {"method": "A learned potential's quench, relaxed in r²SCAN by VASP.", "cubic_cell_side_angstrom": 12.642, "positions_angstrom": {"Al": [[0.24, 11.1, 5.78], [8.19, 5.6, 6.9], [1.85, 5.15, 1.84], [12.05, 6.46, 1.77], [1.79, 3.79, 4.13]], "Cu": [[8.07, 10.03, 2.93], [7.19, 11.43, 7.56], [2.26, 10.18, 8.14], [6.69, 7.45, 5.82], [5.66, 9.24, 7.57], [1.88, 1.54, 11.78], [0.13, 4.62, 0.11], [7.53, 11.47, 0.98], [11.37, 6.5, 11.74], [9.07, 9.75, 12.24], [3.82, 3.33, 5.26], [6.58, 3.65, 7.12], [6.13, 2.33, 4.9], [5.96, 12.56, 5.6], [6.58, 8.15, 3.34], [0.87, 9.62, 10.96], [7.66, 5.72, 9.51], [3.47, 8.18, 7.44], [6.97, 1.09, 8.92], [11.7, 0.99, 1.97], [12.09, 3.52, 5.22], [8.29, 3.37, 8.73], [4.23, 4.14, 7.56], [11.8, 11.91, 3.74], [7.59, 2.15, 11.05], [3.18, 5.8, 3.84], [10.49, 6.32, 6.37], [8.31, 3.62, 5.38], [0.05, 5.71, 7.38]], "Zr": [[4.08, 0.88, 3.91], [0.57, 11.82, 0.76], [0.72, 7.71, 9.06], [4.79, 1.6, 7.27], [9.77, 4.68, 0.93], [8.26, 1.23, 6.55], [4.32, 8.09, 4.63], [7.57, 0.11, 3.42], [11.95, 2.09, 12.21], [10.6, 3.71, 7.39], [3.63, 8.85, 10.01], [6.64, 8.89, 0.58], [2.32, 11.81, 10.62], [6.76, 4.08, 12.64], [9.04, 8.09, 4.81], [4.96, 11.58, 8.87], [1.79, 8.02, 2.6], [7.63, 3.17, 2.77], [11.81, 9.09, 3.65], [0.13, 1.27, 9.44], [9.57, 8.03, 1.7], [10.11, 1.69, 4.09], [0.1, 6.17, 4.68], [11.94, 3.57, 2.54], [8.51, 8.53, 7.69], [1.42, 3.14, 7.04], [7.37, 6.08, 2.1], [7.02, 9.13, 10.03], [2.7, 5.84, 6.43], [5.03, 10.64, 2.76], [5.14, 11.01, 11.79], [4.86, 1.21, 11.07], [0.88, 1.12, 4.42], [1.69, 6.89, 12.05], [9.72, 11.2, 5.37], [3.25, 4.0, 12.07], [9.56, 11.39, 8.57], [1.79, 2.21, 1.73], [11.54, 0.83, 6.76], [12.48, 10.97, 8.72], [1.47, 8.62, 5.78], [8.47, 6.84, 11.75], [11.04, 11.75, 11.43], [2.82, 2.48, 9.47], [2.02, 0.18, 7.29], [5.86, 5.13, 4.91], [4.36, 6.78, 1.55], [7.79, 12.05, 11.01], [2.94, 9.55, 0.47], [0.36, 4.42, 10.0], [9.14, 1.5, 0.69], [10.32, 6.28, 9.1], [9.91, 4.05, 10.82], [12.16, 9.02, 0.39], [10.17, 11.26, 1.79], [6.81, 10.12, 5.33], [2.0, 10.99, 3.4], [4.49, 3.74, 2.33], [9.86, 5.32, 3.92], [5.59, 6.57, 8.06], [11.34, 8.77, 7.03], [9.89, 1.42, 9.76], [3.85, 10.85, 5.92], [5.35, 6.64, 11.31], [10.52, 8.96, 10.16], [5.73, 3.78, 9.8], [3.03, 5.73, 9.56], [3.34, 12.53, 1.04], [5.98, 1.2, 1.14]]}}, "density": {"method": "The volume that VASP's r²SCAN gave after the learned potential's quench.", "known_error": "Against 31 measured amorphous metals it was 3% high on average, and its root-mean-square error in a change was 9%.", "g_per_cm3": 6.8}, "resistivity": {"method": "Calculated by the Kubo–Greenwood formula, in r²SCAN without spin, by our plane-wave PAW DFT code, at 500 eV on a shifted 3×3×3 mesh. The formula's delta function is broadened to a half-width of 0.1 eV at 1/e of its height. The conductivity is averaged over the axes. The structure is VASP's relaxed one, with no thermal motion, so the temperature enters only by the Fermi function. Spin–orbit coupling, localisation beyond the cell, and a real sample's impurities, voids and surfaces are left out.", "known_error": "It narrowly missed our bar on 93 measured amorphous metals with under 40% of Mn, Fe and Co. It was about 10% low on average, and the root-mean-square error of the logarithm was 26% (32% among films), against 53% for one constant. By a split made afterwards, the 71 that are based on transition metals give 21% against 28%, with 83% of clearly different pairs in the right order, where our bar is 85%. All ten that measure over 300 µΩ cm came out at 0.4 to 0.7 of that. Only one of the 93 held nitrogen, and none was a boride or phosphide of an early transition metal.", "cautions": ["Some of these results are doubtful; see the notes after them."], "at_300_k_microohm_cm": 169.0, "at_other_broadenings_microohm_cm": {"0.05 eV": 182.0, "0.2 eV": 160.0, "0.4 eV": 152.0}, "notes_on_the_results": {"cautions": ["In this cell, the program found no broadening at which the conductivity is level at 300 K.", "Among the checked alloys that were calculated at 100 to 200 µΩ cm, one constant did as well as this method (22%), so a small difference from another such alloy may not be real."]}}, "density_of_states": {"method": "Our sums over the same levels, in r²SCAN without spin, by our plane-wave PAW DFT code, each broadened by exp(−x²/s²) with s = 0.15 eV, and counting both spins.", "known_error": "It wasn't checked against measurements. A measured Sommerfeld coefficient is larger than the bare one, by the electrons' coupling to vibrations and spins.", "at_the_fermi_level_per_ev_and_atom": 0.94}, "run_times": ["r²SCAN ground state and Kubo–Greenwood sums in our DFT code (103 atoms): 437 s on 16 vCPUs (AMD EPYC)."]}